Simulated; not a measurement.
{"formula": "C", "space_group": "R-3m", "property": "electron–phonon coupling and superconductivity", "method": {"name": "An attempt at harmonic phonons and their coupling to the electrons by linear response in r²SCAN, without spin–orbit coupling", "program": "dft", "known_error": "In our tests on 39 superconductors it gave 0.3 to 5.5 times the measured transition temperature, and typically 1.3 times, on 20 its λ was typically 1.5 times the value inferred from experiment, and a few metals that hardly superconduct, or don't, got transitions of up to 12 K."}, "notes": ["The run wasn't on the structure given, but on the one to which it relaxes again in r²SCAN without dispersion forces."], "caution": "The crystal's structure or ground state is in some doubt; see the notes after the results.", "structure": {"cell": {"a": 2.455, "c": 20.621}, "sites": [["C", "6c", 0, 0, 0.0811], ["C", "6c", 0, 0, 0.2523]], "relaxed_in": "r²SCAN+rVV10", "starting_structure": "a calculated one from the Materials Project"}, "values": {"electron_phonon_coupling_lambda": null, "superconducting_temperature_K": null}, "ground_state": {"method": "r²SCAN+rVV10", "program": "dft", "energy_above_hull_meV_per_atom": 6, "magnetic_order": "none"}, "notes_on_the_results": {"notes": ["No value is given. On its mesh of k-points, and without spin–orbit coupling, r²SCAN gives it a gap of about 0.7 eV, so the linear response wasn't started. The crystal may be a semiconductor, or a semimetal whose small pockets that mesh misses.", "The remaining notes are on the crystal's structure and ground state.", "The crystal's relaxation moved far from the starting structure.", "Another structure of this formula, a measured one (COD 1200018) in space group R-3m too but with its atoms arranged differently, lies 6 meV per atom below the crystal.", "The ground state's bands, in r²SCAN+rVV10, touch or overlap only slightly, and that functional can close a real gap."]}, "run_times": {"this_property": ["r²SCAN single point (4 atoms, 338 k-points): 4 s on 4 vCPUs (AMD EPYC).", "r²SCAN relaxation, 2 runs (4 atoms): 7 s (675 k-points, 9 steps) and 7 s (1,024 k-points, 7 steps) on 4 vCPUs (AMD EPYC).", "Together these used 72 vCPU-seconds."]}}